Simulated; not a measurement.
{"fragment": "Ti(CH3CH(CH3)OH)(CH3CH(CH3)O)(NH)", "formula": "TiC6H16NO2", "face": "TiN(100)", "about": "Part of a network of reactions for the thermal atomic layer deposition of TiN on itself. The slab was cut from the crystal at rev-vdW-DF2's lattice (a = 4.230 Å), and is 6.4 Å thick, with its lowest 50% of atoms held and N and Ti outermost. In rev-vdW-DF2 it had the lowest surface energy of 6 endings with the film's own formula, of 6 low-index faces that aren't polar, each in its smallest cell. In rev-vdW-DF2's tests of this slab with Cl, CO and an adatom, a finer k-mesh than the energies' moved an energy of adsorption by up to 0.03 eV (1.4%), a wider cell (where the site was the same) by 0.010 eV (0.5%), and more held layers by 0.12 eV (6.2%), where the percentages are of those energies' mean size. Its low work function can bring the program's warning of density in the vacuum, but 7.5 Å more vacuum moved the energies of NH₃, NH₂ and Br by under 0.001 eV (0.1% of their binding). Vibrations are taken on a rigid slab, so by the reduced mass the stretch of a bond to one of its N, other than H's, can be a quarter or more too low.", "method": "Plane-wave PAW DFT. rev-vdW-DF2 made the structures and vibrations, from starts that learned potentials proposed, and r²SCAN+rVV10, optB88-vdW and RPBE are single points on those structures. optB88-vdW is close kin to rev-vdW-DF2, so their agreement shows little, and RPBE has no dispersion, so it binds large fragments too weakly. A star marks what is adsorbed. Each fragment is alone in its cell on a clean face, where a film that grows is crowded and rough. Energies are electronic, with no zero-point energy unless they say so. The slab is Ti60N60, with its lowest 60 atoms held, in a cell of 1.34 nm² by 25 Å, with a dipole correction. Its k-mesh is 2×2 shifted for structures and 2×2 shifted for energies, which are extrapolated from a Gaussian smearing of 0.2 eV. Each energy had a search for lower electronic states. rev-vdW-DF2's also tested for a magnet, and the other methods have spin only where it found one. Free molecules and solids were relaxed in rev-vdW-DF2 too, in cells and meshes of their own, and each method has one cutoff for them and the slab. Atoms count as bonded within 1.22 times the sum of their covalent radii plus 0.1 Å, and hollows of different stacking aren't told apart. Wavenumbers are with the slab held still, so by the reduced mass the stretch of a bond to one of its atoms is too low, by up to about half where that atom is much the lighter.", "search": "The learned potential PET-MAD relaxed 112 starts, which were made by docking it at random sites. It then tried 96 changes to the lowest. Another learned potential relaxed 144 more starts. DFT relaxed 4 of the proposed structures.", "known_errors": ["Against 9 binding energies of H, O and small molecules on Ru, Rh and Ir, derived from measurements, the mean absolute error was 0.33 eV (29% of the mean size) in rev-vdW-DF2, 0.49 (43%) in r²SCAN+rVV10, 0.33 (29%) in optB88-vdW and 0.29 (25%) in RPBE. In rev-vdW-DF2, all of them were too strong. RPBE's error is mostly that of NH₃ and two alkanes, which it binds too weakly or not at all. In rev-vdW-DF2, 7 differences between them of over 0.2 eV (0.61 on average) were 25% off, and 100% had the right sign. So rev-vdW-DF2 missed our pass mark (0.2 eV and 25%, with differences under 50% off and 85% right in sign). Trends between faces are barely tested. No measured case had a halogen, a precursor or a large ligand, or was on Mo or a compound.", "In all 26 whole reactions that were checked against tabulated enthalpies (of metal halides, carbonyls and RuO₄), all four methods put the way from the gaseous precursor to the film too far uphill, by a mean 1.6 to 1.9 eV a molecule (47% to 57% of the mean size). Their spread doesn't show this error, and how it's shared among the steps is unknown.", "A random 75 early fragments were searched again, about three times as hard and from another seed. In rev-vdW-DF2 that found a state over 0.1 eV lower (3% of a mean formation energy) in 6 of them, by at most 0.8 eV. The larger ones among them had had about 50 to 65 starts on PET-MAD, where later ones have 112."], "first_starts_that_became_something_else_on_PET-MAD": {"Ti(CH3CH(CH3)O)2(NH)* + H*": 1}, "formation_energy_eV": {"reaction": "Ti(solid) + 6 CH4(g) + 2 H2O(g) + NH3(g) → Ti(CH3CH(CH3)OH)(CH3CH(CH3)O)(NH)* + 7.5 H2(g)", "rev-vdW-DF2": 1.03, "r²SCAN+rVV10": 1.13, "optB88-vdW": 0.54, "RPBE": 4.04, "range": "3.50 eV, 208% of their mean size (0.59 eV without RPBE)", "signs": "agree"}, "in_rev-vdW-DF2": {"bonded": "Ti to 1 N and 4 Ti; O to 1 Ti; N to 1 Ti", "bonds_to_the_slab_Å": {"Ti1–N(s)": [1.94], "Ti1–Ti(s)": [2.79, 2.87, 2.95, 3.26], "O24–Ti(s)": [2.17], "N25–Ti(s)": [2.07]}, "own_bonds_Å": {"C2–C6": 1.52, "C6–C8": 1.51, "Ti1–O12": 2.19, "C6–O12": 1.47, "C14–C18": 1.52, "C18–C20": 1.52, "Ti1–O24": 1.96, "C18–O24": 1.42, "Ti1–N25": 1.88}, "bader_charge_e": -0.21, "bader_charges_e": {"Ti1": 1.57, "C2": 0.02, "C6": 0.43, "C8": 0.02, "O12": -1.12, "C14": 0.02, "C18": 0.53, "C20": 0.01, "O24": -1.19, "N25": -1.37}, "work_function_eV": {"clean": 3.18, "with_it": 2.76}, "d_band_centre_of_the_bonded_atoms_when_clean_eV": 0.79, "largest_move_of_a_slab_atom_Å": 0.26, "wavenumbers_cm-1": "33 39 43 56 62 75 89 107 139 142 160 172 201 210 233 234 270 273 308 332 371 381 406 427 445 483 491 516 582 632 669 793 826 893 906 911 912 924 952 1070 1096 1108 1117 1148 1151 1230 1292 1308 1325 1336 1343 1354 1362 1370 1422 1428 1432 1433 1439 1444 1451 1456 2809 2896 2925 2929 2938 2942 2992 3002 3002 3006 3006 3007 3012 3019 3389 3419", "poses_and_their_eV_above_it_on_the_structures_mesh": [["Ti to 1 N and 4 Ti; O to 1 Ti; N to 1 Ti", 0.0], ["Ti to 1 N and 4 Ti; O to 1 Ti; N to 1 Ti", 0.02]], "structure_Å": "Ti1 0.00 0.00 1.93; C2 2.39 2.68 4.74; H3 2.78 3.71 4.75; H4 1.86 2.50 5.69; H5 3.25 1.99 4.69; C6 1.46 2.49 3.56; H7 2.01 2.65 2.61; C8 0.24 3.38 3.59; H9 0.55 4.44 3.52; H10 -0.33 3.25 4.52; H11 -0.42 3.16 2.74; O12 0.98 1.10 3.55; H13 1.74 0.48 3.44; C14 -3.43 1.84 3.50; H15 -4.33 1.71 4.13; H16 -2.65 2.33 4.10; H17 -3.68 2.48 2.65; C18 -2.93 0.48 3.01; H19 -3.75 -0.02 2.44; C20 -2.52 -0.44 4.16; H21 -2.19 -1.41 3.77; H22 -3.37 -0.62 4.84; H23 -1.70 0.01 4.74; O24 -1.84 0.66 2.12; N25 1.37 -1.27 2.13; H26 1.68 -2.06 2.70; Ti(s) 1.72 -1.39 0.10; Ti(s) -1.28 -2.17 -0.14; Ti(s) -2.03 0.86 -0.03; Ti(s) 1.00 1.62 -0.11; N(s) -0.16 -0.26 0.01"}, "doubts": ["Some of these results are doubtful; see the notes after them."], "notes_on_the_results": {"doubts": ["In DFT 2 of its 4 starts didn't stay whole, and the lowest of those became Ti(CH3CH(CH3)O)2(NH)* + H*, so this minimum may be a high and short-lived one, whose energy is no guide to how strongly the face binds it."]}, "run_times": ["a search for a fragment's poses with the learned potential PET-MAD (146 atoms): 987 s on 16 vCPUs (AMD EPYC).", "relaxations with a learned potential, and not DFT (146 atoms): 41 s on one shared H100.", "rev-vdW-DF2 relaxation of a slab, 5 runs (120 to 146 atoms): 53 to 962 s each on 16 vCPUs (AMD EPYC, Intel Xeon).", "rev-vdW-DF2 single point on a slab, with a search for lower electronic states, 3 runs (120 to 146 atoms): 85 to 949 s each on 16 vCPUs (AMD EPYC, Intel Xeon).", "r²SCAN+rVV10 single point on a slab, with a search for lower electronic states, 2 runs (120 to 146 atoms): 250 to 297 s each on 16 vCPUs (AMD EPYC, Intel Xeon).", "optB88-vdW single point on a slab, with a search for lower electronic states, 2 runs (120 to 146 atoms): 63 to 94 s each on 16 vCPUs (AMD EPYC, Intel Xeon).", "RPBE single point on a slab, with a search for lower electronic states, 2 runs (120 to 146 atoms): 45 to 73 s each on 16 vCPUs (Intel Xeon).", "rev-vdW-DF2 force constants of an adsorbate by finite differences in the DFT code, 5 runs (146 atoms): 823 to 1,042 s each on 16 vCPUs (AMD EPYC, Intel Xeon)."]}